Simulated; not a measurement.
{"property": "how strain changes a hop's barrier", "host": "zinc-blende AlAs", "formula": "AlAs", "defect": "an interstitial In", "symbol": "In_i", "method": "Plane-wave PAW DFT, in a supercell of 256 sites with one k-point away from Γ, Gaussian smearing of 0.01 eV and no symmetry, at 0 K and without vibrations, dispersion or spin–orbit coupling. The starts are the lowest form and the highest saddle of the lowest path for long-range travel that a search with elastic bands had found in r²SCAN, without strain and with an older build. r²SCAN relaxed the atoms to 0.005 eV/Å without strain, and to 0.01 at each strain of the series. The saddle, to twice those forces, came from a minimum-mode search that tested its curvature and order once but not its ends, and was mostly followed by relaxations across that mode and our own Newton steps along it. HSE06 and PBEsol each moved the atoms again, without strain. Each method has its own lattice and elastic constants, and its cutoff's middle is 450 eV in r²SCAN, 390 eV in HSE06 and 390 eV in PBEsol. Each relaxed cell was searched for lower electronic states. A strained one starts from the unstrained structure and magnetic order, so another form may come lower under strain. Dipoles come from the stress less the perfect supercell's, averaged over the defect's own symmetry. Charged formation energies have Kumagai and Oba's correction, with r²SCAN's static permittivity and its slope in the strain. Their dipoles take the band edge's own slope, in place of the program's estimated offset. A barrier is a plain difference of energies.", "known_error": "This kind missed its check against measurements. The main methods missed five measured migration volumes, all small, by 93% of their mean size on average. Only one was in a host with a gap, germanium, where r²SCAN has the right sign but over twice the size. No saddle's anisotropy was checked. A migration volume can depend on the supercell's size, mostly in oxides and Ge. In r²SCAN a larger supercell changed 13 of 77 migration volumes by over 10% and 0.5 Å³, with a median of 19% among those. Ten of them were among the 32 in oxides, and two among the five in Ge.", "definitions": "Strain and stress are positive in tension. The conventional cell's a lies along x and its b in the plane of x and y, and tensors are listed as xx, yy, zz, yz, xz and xy. The elastic dipole is minus the formation energy's slope in the strain, with the atoms' chemical potentials fixed. The relaxation volume is that energy's slope in the pressure, where 1 Å³ is 6.24 meV/GPa. It's the crystal's change of volume at a fixed number of sites. An atom's listed neighbours are only its nearest, and may leave out bonds that are over about a tenth longer. A charged defect's values depend on where its electrons go, and have the Fermi level tied to the valence band's top unless they name the conduction band. Where a strain splits either edge, dipoles and slopes take its mean. The barrier is the saddle's energy over the lowest form's, which needn't lie beside it, and leaves out the defect's formation. The migration dipole is the saddle's less the mean over the lowest form's orientations, and a positive migration volume means that pressure raises the barrier. Under biaxial strain the crystal is a film on the named plane with a free face, and under uniaxial stress a bar along the named direction with free sides, both by linear elasticity. Slopes are for the printed orientation under each equivalent plane or direction. The series takes at each sign the one that lowers the energy most, as if the defect could turn, and does so for the form and the saddle separately, so it gives the easiest copy of this hop, which needn't be enough for long-range travel. The barrier's slopes hold only while a strain splits the lowest form's orientations by less than kT.", "notes": ["In its lowest form the added In has taken a site of Al, and the atom between the sites is the Al that it ousted.", "Another path's top lay within 0.15 eV of this saddle, and could come lower under strain.", "This charge needn't be the stable one at a given Fermi level."], "host_crystal": {"space_group": "F-43m", "a_b_c_Å": {"r²SCAN": [5.679, 5.679, 5.679], "HSE06": [5.683, 5.683, 5.683], "PBEsol": [5.674, 5.674, 5.674]}, "volume_per_atom_Å3": {"r²SCAN": 22.89, "HSE06": 22.94, "PBEsol": 22.84}, "bulk_modulus_GPa": {"r²SCAN": 76, "HSE06": 76, "PBEsol": 72}, "elastic_constants_in_r²SCAN_GPa": {"C11": 116, "C12": 55, "C44": 58}, "band_gap_eV": {"r²SCAN": 1.81, "HSE06": 2.09, "PBEsol": 1.34}, "gap_under_pressure_meV_per_GPa": {"r²SCAN": -19.6, "HSE06": -21.4, "PBEsol": -23.3}}, "lowest_form": {"charge": 3, "net_spin_μB": 0, "structure_in_r²SCAN": {"point_group_within_0.04_Å": "mm2", "in_words": "One In has 2 As at 2.56 Å, 2 As at 2.74 Å and 1 Al at 3.06 Å, and lies 0.24 Å from a site of Al, which in the perfect crystal has 4 neighbours at a mean 2.46 Å. One Al lies between the sites, with 4 As at 2.46 to 2.47 Å.", "nearest_atoms_Å": ["In 0.00 1.53 0.00", "Al 0.00 -1.53 0.00", "As -1.48 -0.23 -1.48", "As 1.48 -0.23 1.48", "As 1.42 -2.97 -1.42", "As -1.42 -2.97 1.42", "As -1.55 2.84 1.55", "As 1.55 2.84 -1.55"]}, "Bader_charges_and_volumes_in_r²SCAN": "In +0.81 e and 22.2 Å³; Al +2.13 e and 6.3 Å³; the perfect host's Al +2.11 e and 7.2 Å³; the perfect host's As -2.11 e and 38.6 Å³", "elastic_dipole_eV": {"r²SCAN": [11.9, 12.7, 11.9, 0.0, -0.8, 0.0], "HSE06": [11.8, 12.5, 11.8, 0.0, -0.8, 0.0], "PBEsol": [11.4, 12.0, 11.4, 0.0, -0.7, 0.0]}, "relaxation_volume_Å3": {"r²SCAN": 25.8, "HSE06": 25.5, "PBEsol": 25.7}, "relaxation_volume_with_the_Fermi_level_at_the_conduction_band_Å3": {"r²SCAN": 16.3, "HSE06": 15.2, "PBEsol": 14.5}}, "saddle": {"charge": 3, "net_spin_μB": 0, "structure_in_r²SCAN": {"point_group_within_0.04_Å": "m", "in_words": "One In lies between the sites, with 1 As at 2.53 Å, 2 As at 2.74 Å and 2 Al at 2.82 to 2.93 Å. One Al lies between the sites, with 1 As at 2.37 Å, 2 As at 2.53 Å and 1 In at 2.82 Å. A site of Al, which in the perfect crystal has 4 neighbours at a mean 2.46 Å, is empty, with 3 As at 2.55 to 2.64 Å and 1 As at 2.97 Å from its middle. The host's other largest moves are As by 0.51 Å and Al by 0.35 Å.", "nearest_atoms_Å": ["Al -0.97 -0.97 0.24", "In 1.02 1.02 0.21", "As -1.59 -1.59 -1.96", "As 1.35 -1.56 1.05", "As 1.67 1.67 -2.15", "As -1.56 1.35 1.05", "Al 3.02 3.02 -0.57"]}, "Bader_charges_and_volumes_in_r²SCAN": "In +0.76 e and 20.4 Å³; Al +1.93 e and 8.7 Å³", "elastic_dipole_eV": {"r²SCAN": [11.2, 11.2, 11.6, -1.6, -1.6, 3.5], "HSE06": [11.1, 11.1, 11.3, -1.5, -1.5, 3.6], "PBEsol": [10.8, 10.8, 10.8, -1.3, -1.3, 2.9]}, "relaxation_volume_Å3": {"r²SCAN": 24.0, "HSE06": 23.6, "PBEsol": 23.9}, "relaxation_volume_with_the_Fermi_level_at_the_conduction_band_Å3": {"r²SCAN": 14.5, "HSE06": 13.3, "PBEsol": 12.7}}, "hop": {"largest_moves_between_its_ends": "Al by (1.3, 1.3, -1.6) Å and In by (1.2, 1.2, 1.6) Å", "barrier_eV": {"r²SCAN": 1.55, "HSE06": 1.52, "PBEsol": 1.29}, "migration_dipole_eV": {"r²SCAN": [-1.0, -1.0, -0.6, -1.6, -1.6, 3.5], "HSE06": [-1.0, -1.0, -0.8, -1.5, -1.5, 3.6], "PBEsol": [-0.8, -0.8, -0.8, -1.3, -1.3, 2.9]}, "migration_volume_Å3": {"r²SCAN": -1.8, "HSE06": -1.9, "PBEsol": -1.8}, "slopes_of_the_barrier": {"meV_per_%_of_biaxial_strain": {"(0 0 1)": {"r²SCAN": 15, "HSE06": 12, "PBEsol": 8}, "(0 1 0), (1 0 0)": {"r²SCAN": 6, "HSE06": 8, "PBEsol": 8}}, "meV_per_%_of_strain_under_uniaxial_stress": {"[1 1 0]": {"r²SCAN": -28, "HSE06": -31, "PBEsol": -26}, "[1 -1 0]": {"r²SCAN": 43, "HSE06": 43, "PBEsol": 34}, "[1 0 -1], [0 1 -1]": {"r²SCAN": -13, "HSE06": -12, "PBEsol": -10}, "[0 1 1], [1 0 1]": {"r²SCAN": 19, "HSE06": 20, "PBEsol": 18}}}, "classical_rates_with_an_assumed_prefactor_of_1e13_per_s": {"at_400_°C": {"log10_of_hops_per_s": {"r²SCAN": 1.4, "HSE06": 1.6, "PBEsol": 3.4}, "factor_at_1_GPa_of_pressure": {"r²SCAN": 1.2, "HSE06": 1.2, "PBEsol": 1.2}, "range_of_the_methods_in_decades": 2.0}}}, "agreement_of_the_methods": "Each of the defect's volumes and slopes has 3 methods. Of the 11 that aren't close to zero, they agree on every sign, and their range is a median 12% of the largest size.", "series_in_r²SCAN": {"hydrostatic_pressure": {"volume_change_%": [-1.5, 0.0, 1.5], "pressure_GPa": [1.17, 0.0, -1.1], "lowest_form": {"mean_distance_from_In_to_its_4_nearest_As_Å": [2.636, 2.647, 2.658]}, "saddle": {"mean_distance_from_In_to_its_3_nearest_As_Å": [2.67, 2.67, 2.678]}, "barrier_eV": [1.537, 1.551, 1.562]}, "biaxial_strain_on_(0 0 1)_unless_another_is_named": {"strain_%": [-2.0, -1.0, 0.0, 1.0, 2.0], "stress_GPa": [-2.55, -1.23, 0.0, 1.15, 2.24], "volume_change_per_unit_strain": 1.05, "lowest_form": {"plane": ["(0 1 0)", "(0 1 0)", null, "(0 0 1)", "(0 0 1)"], "mean_distance_from_In_to_its_4_nearest_As_Å": [2.633, 2.64, 2.647, 2.655, 2.663]}, "saddle": {"plane": ["(0 0 1)", "(0 0 1)", null, "(0 1 0)", "(0 1 0)"], "mean_distance_from_In_to_its_3_nearest_As_Å": [2.673, 2.672, 2.67, 2.675, 2.69]}, "barrier_eV": [1.517, 1.539, 1.551, 1.545, 1.509]}, "uniaxial_stress_along_[1 1 0]_unless_another_is_named": {"strain_%": [-1.0, 0.0, 1.0], "stress_GPa": [-1.2, 0.0, 1.15], "volume_change_per_unit_strain": 0.52, "lowest_form": {"direction": ["[1 0 1]", null, "[1 0 -1]"], "mean_distance_from_In_to_its_4_nearest_As_Å": [2.644, 2.647, 2.65]}, "saddle": {"direction": ["[1 -1 0]", null, "[1 1 0]"], "mean_distance_from_In_to_its_3_nearest_As_Å": [2.666, 2.67, 2.672]}, "barrier_eV": [1.52, 1.551, 1.523]}}, "run_times": ["r²SCAN relaxation and search for lower states of the perfect supercell, in the DFT code (256 atoms): 180 s on 32 vCPUs (AMD EPYC).", "r²SCAN relaxation and search for lower states, in the DFT code (257 atoms): 344 s on 32 vCPUs (AMD EPYC 9755).", "r²SCAN relaxations and searches for lower states under strain of the perfect supercell, in the DFT code, 7 runs (256 atoms): 357 to 1,077 s each on 32 vCPUs (AMD EPYC, AMD EPYC 9755).", "r²SCAN relaxations and searches for lower states under strain, in the DFT code (257 atoms): 2,461 s on 32 vCPUs (AMD EPYC 9755).", "r²SCAN saddle search and search for lower states, in the DFT code (257 atoms): 1,577 s on 32 vCPUs (AMD EPYC 9755).", "r²SCAN saddle searches and searches for lower states under strain, in the DFT code (257 atoms): 2,822 s on 32 vCPUs (Intel Xeon 6975P-C).", "HSE06 relaxation and search for lower states of the perfect supercell, in the DFT code (256 atoms): 62 s on one H200.", "HSE06 relaxation and search for lower states, in the DFT code (257 atoms): 80 s on one H100.", "HSE06 saddle search and search for lower states, in the DFT code (257 atoms): 80 s on one H100.", "PBEsol relaxation and search for lower states of the perfect supercell, in the DFT code (256 atoms): 256 s on 16 vCPUs (AMD EPYC).", "PBEsol relaxation and search for lower states, in the DFT code (257 atoms): 357 s on 16 vCPUs (Intel Xeon 6975P-C).", "PBEsol saddle search and search for lower states, in the DFT code (257 atoms): 1,067 s on 16 vCPUs (AMD EPYC 9755)."]}